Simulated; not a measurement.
{"formula": "C22H12N6NiS4", "space_group": "P-1", "property": "band gap", "method": {"name": "HSE06, without phonons or spin–orbit coupling", "program": "dft", "known_error": "In our tests on 44 magnetic insulators of 3d metals, HSE06 missed the measured gap, mostly an edge of absorption, by 0.7 eV on average, and was usually too wide."}, "notes": ["Whether the gap is direct is judged in the zone of the magnetic cell, which is twice as large as the crystal's primitive cell and folds its bands.", "HSE06 can open a false gap in a magnetic chalcogenide, pnictide or intermetallic compound of V, Cr, Fe, Co or Ni that is really a metal, or make a real gap far too wide: in one of our tests three times the measured one.", "The remaining notes are on the crystal's structure and ground state.", "r²SCAN+rVV10 can choose the wrong magnetic order, or give one to a crystal that really has none."], "caution": "The crystal's structure or ground state is in some doubt; see the notes after the results.", "structure": {"cell": {"a": 7.261, "b": 8.066, "c": 10.028, "alpha": 71.97, "beta": 81.95, "gamma": 71.64}, "sites": [["Ni", "1a", 0, 0, 0], ["C", "2i", 0.0076, 0.7162, 0.4366], ["C", "2i", 0.1789, 0.2282, 0.6147], ["C", "2i", 0.1947, 0.2945, 0.7249], ["C", "2i", 0.3007, 0.4025, 0.1492], ["C", "2i", 0.3032, 0.7612, 0.8383], ["C", "2i", 0.3146, 0.0368, 0.4542], ["C", "2i", 0.3403, 0.1136, 0.5574], ["C", "2i", 0.4001, 0.4181, 0.2501], ["C", "2i", 0.4003, 0.6635, 0.7437], ["C", "2i", 0.4097, 0.7762, 0.9389], ["C", "2i", 0.4696, 0.9269, 0.3983], ["N", "2i", 0.1623, 0.6659, 0.4794], ["N", "2i", 0.2039, 0.3484, 0.8179], ["N", "2i", 0.3965, 0.3078, 0.0587], ["H", "2i", 0.1462, 0.4637, 0.1359], ["H", "2i", 0.1698, 0.0642, 0.4202], ["H", "2i", 0.32, 0.3059, -0.0202], ["H", "2i", 0.3232, 0.4945, 0.3226], ["H", "2i", 0.3202, 0.6518, 0.6653], ["H", "2i", 0.4463, 0.867, 0.3213], ["S", "2i", 0.0554, 0.864, 0.8396], ["S", "2i", 0.2976, 0.8927, 0.0584]], "relaxed_in": "r²SCAN+rVV10", "starting_structure": "a measured one from the Crystallography Open Database"}, "values": {"band_gap_eV": 0.41, "gap_type": "indirect, but nearly direct", "least_direct_gap_eV": 0.44, "sizes_of_the_largest_moments_within_atomic_spheres_μB": {"Ni": 0.39}}, "ground_state": {"method": "r²SCAN+rVV10", "program": "dft", "energy_above_hull_meV_per_atom": 278, "band_gap_eV": 0.12, "magnetic_order": "antiferromagnetic"}, "notes_on_the_results": {"notes": ["The remaining notes are on the crystal's structure and ground state.", "Calculated moments can open a gap as narrow as this crystal's in one that is really a metal, as r²SCAN's do in TaSe₂, though a real gap may also be wider."]}, "run_times": {"this_property": ["HSE06 single point with band energies, 2 runs (90 atoms, 6 k-points, bands at 7 k-points, spin-polarised): 1.9 to 6.7 min each on 32 vCPUs.", "PBEsol+U single point (90 atoms, 4 k-points, spin-polarised): 18 s on 16 vCPUs (AMD EPYC).", "HSE06 single point (90 atoms, 6 k-points, spin-polarised): 56 s on 32 vCPUs (AMD EPYC).", "Together these used 5.1 vCPU-hours."]}}